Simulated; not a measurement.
{"formula": "Tl3CuNb2Se12", "space_group": "P2_1/c", "property": "a calculation that gave no result", "of": "the gap in a hybrid made for molecules, with unscreened exchange at long range", "method": {"name": "a long-range corrected hybrid, starting from the crystal as relaxed in r²SCAN+rVV10", "program": "The DFT code and perhaps", "settings": {"hybrid": "CAM-B3LYP"}, "in_general": "CAM-B3LYP (Yanai et al., 2004) and LC-ωPBE (Vydrov and Scuseria, 2006) lack a crystal's screening. Spin–orbit coupling and zero-point motion are left out. Allowing for those, in our tests CAM-B3LYP's gaps were 1 to 3 eV too wide in semiconductors and main-group oxides, and LC-ωPBE's 4 to 5, reaching 5 and 7 with partly filled d shells. CAM-B3LYP was within about 1 eV in alkali halides and alkaline-earth fluorides. The DFT code gives the levels and the moments. Our own scripts find the band edges, taking levels between the k-mesh's points from a like hybrid of shorter range."}, "notes": ["Its times may leave out other runs that it had begun."], "structure": {"cell": {"a": 9.583, "b": 13.257, "c": 16.919, "beta": 117.73}, "sites": [["Tl", "4e", 0.1108, 0.0908, 0.2341], ["Tl", "4e", 0.2436, 0.5778, 0.9962], ["Tl", "4e", 0.3287, 0.1175, 0.8513], ["Cu", "4e", 0.1073, 0.188, 0.4279], ["Nb", "4e", 0.216, 0.7251, 0.2212], ["Nb", "4e", 0.4083, 0.2235, 0.5839], ["Se", "4e", 0.0032, 0.6407, 0.6309], ["Se", "4e", 0.0007, 0.1116, 0.0167], ["Se", "4e", 0.0615, 0.7059, 0.7992], ["Se", "4e", 0.0824, 0.564, 0.1585], ["Se", "4e", 0.1276, 0.2285, 0.573], ["Se", "4e", 0.3325, 0.7209, 0.6189], ["Se", "4e", 0.3512, 0.6587, 0.3947], ["Se", "4e", 0.3626, 0.6019, 0.8239], ["Se", "4e", 0.3606, 0.158, 0.4379], ["Se", "4e", 0.394, 0.0834, 0.0632], ["Se", "4e", 0.3895, 0.0662, 0.6698], ["Se", "4e", 0.4964, 0.6784, 0.2456]], "relaxed_in": "r²SCAN+rVV10", "starting_structure": "a measured one from the Crystallography Open Database"}, "notes_on_the_results": {"notes": ["The run of CAM-B3LYP didn't finish."]}, "run_times": {"this_calculation": ["CAM-B3LYP single point (72 atoms, 2 k-points): 2.1 h on 32 vCPUs (Intel Xeon).", "The DFT code, double-range-separated hybrid single point with band energies, unfinished (72 atoms, 2 k-points, bands at 3 k-points): 19 h on 32 vCPUs (Intel Xeon).", "Together these used 668 vCPU-hours."]}}